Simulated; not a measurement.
{"formula": "LaYAg3", "space_group": "Cmcm", "property": "optical response and colour of a metal", "method": {"name": "r²SCAN", "program": "dft", "known_error": "In our tests on 21 metals, its reflectance near 633 nm missed the measured one by 4 percentage points in the median, but by 19 to 28 in copper, TiN and AuAl₂, and in an earlier test by 38 in VN."}, "notes": ["The spectrum is that of independent particles, without local fields or spin–orbit coupling. The free electrons' damping isn't calculated, but taken as 0.1 eV. The transitions between bands are smeared by 0.1 eV, and their lifetimes, which would smooth peaks and dips, are left out.", "A reflectance is a flat surface's at normal incidence, and the colour is that of its mirror reflection in daylight. They and ε are means over polarisations. The film is free-standing and has that mean ε, and the sunlight is AM1.5G. The sphere is far smaller than the wavelength, and a value for a range is a mean over photon energy.", "r²SCAN puts the filled d bands of Ag too high, so any transitions from them begin too low, in a true metal by some tenths of an eV. r²SCAN misplaces the f levels of La, so the transitions from or to them are unreliable.", "The lowest plasmon is taken as the first energy at which ε₁ rises through zero with an ε₂ under 2, or under 5 if that zero is sharp. The strongest peak of energy loss can lie far higher. Over 8 eV ε₁ often grazes zero, so the plasmon can be many eV wide, and another zero could have counted. Its energy hasn't been tested against measurement."], "values": {"unscreened_plasma_energy_of_free_electrons_eV": 3.49, "least_unscreened_plasma_energy_over_polarisations_eV": 2.98, "polarisation_of_plasmon_and_onset": "along c", "lowest_plasmon_eV": 10.56, "interband_onset_eV": null, "reflectance_percent": {"450 nm": 48, "550 nm": 62, "633 nm": 63, "650 nm": 64}, "permittivity_at_633_nm": {"ε1": -8.0, "ε2": 11}, "interband_ε2": {"0.5 eV": 82, "0.75 eV": 56, "1 eV": 48, "1.25 eV": 29, "1.5 eV": 15, "2 eV": 11, "3 eV": 5.4, "5 eV": 5.3}, "plasmonic_quality_−ε1/ε2_at_633_nm": 0.73, "colour_CIELAB": {"L*": 83, "a*": -4, "b*": 12, "C*": 13}, "sunlight_absorbed_by_an_opaque_piece_percent": 34, "daylight_through_a_10_nm_film_percent": 41, "width_of_hyperbolic_range_eV": 0.0, "absorption_of_a_small_sphere_in_water_um2_per_um3": {"400 to 700 nm": 36, "700 to 1350 nm": 4.6}, "mean_interband_ε2_from_800_to_2500_nm": 43}, "structure": {"cell": {"a": 3.743, "b": 28.088, "c": 4.715}, "sites": [["La", "4c", 0, 0.0758, 0.25], ["Y", "4c", 0, 0.7915, 0.25], ["Ag", "4c", 0, 0.377, 0.25], ["Ag", "4c", 0, 0.4751, 0.25], ["Ag", "4c", 0, 0.6802, 0.25]], "relaxed_in": "r²SCAN", "starting_structure": "a calculated one from the Alexandria database"}, "ground_state": {"method": "r²SCAN", "program": "dft", "energy_above_hull_meV_per_atom": 27, "magnetic_order": "none"}, "notes_on_the_results": {"notes": ["The free electrons' plasma energy is 3.49 eV (3.3 along a, 3.0 along b and 4.1 along c). The plasmon is given for light polarised along c, where the crystal conducts best. That polarisation's ε₁ first rises through zero at 3.27 eV, but with an ε₂ of 4.7 that is too damped to count as a plasmon. With such a loss a zero counts only if its width is under a fifth of its energy, and this one's width is 2.31 eV. The lowest zero that is sharp, or has little loss, is the plasmon at 10.56 eV.", "Up to 8 eV, the mean ε₂ of the transitions between bands has a local peak of 6.1 at 5.9 eV. For light polarised along c, the ε₂ of the transitions between bands is already over 1 at 0.3 eV, the lowest energy that is looked at, so no onset is given. A clear window, in which it stays under 1 just above the plasmon, is looked for only where the plasmon lies under 5 eV.", "At 633 nm, depending on the polarisation, it reflects 59% along a, 67% along b and 63% along c, a contrast of 8 points.", "Between 0.5 and 5 eV, a small sphere of it in water absorbs with its most prominent peak at 4.12 eV, where its cross-section for each volume is 60 μm² per μm³ and ε is −0.94 + 4.9i for the polarisation that absorbs most. The sphere's plasmon needs ε₁ near −3.5 and a small ε₂.", "From 4.91 eV to 6.09 eV, ε₁ is negative for one polarisation and positive for another, and that is the widest of several such stretches. But to count as hyperbolic it has to be larger in size than ε₂ in both, and no such range is 0.05 eV wide. Within that stretch it comes nearest at 5.89 eV, where ε is −0.93 + 4.7i along a, 0.47 + 7.2i along b and 1.3 + 6.4i along c."]}, "run_times": {"this_property": ["r²SCAN single point with independent-particle optics (10 atoms, 405 k-points, 185 bands, k·p interpolation between the k-points): 4.0 min on 4 vCPUs (AMD EPYC)."]}}